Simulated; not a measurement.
{"formula": "NiAs", "space_group": "P-6m2", "property": "relaxed structure and formation energy", "method": {"name": "r²SCAN", "program": "dft", "known_error": "On compounds other than oxides and halides in our tests, it missed measured formation enthalpies by 0.06 eV per atom and volumes by 1.6% on average. Its competing phases and elements may have used any of our builds. Put on one zero, their energies agreed within 0.13 meV per atom in nine of ten, but about one magnetic run in fifty ended in another state."}, "notes": ["A learned potential took the relaxation's first steps, and DFT finished it. No distortion of lower symmetry was looked for, except any that an order of spins or orbitals brings, so the crystal may be unstable against one.", "The hull is built from a list of measured and predicted phases of these elements, in the same method. Most of those were relaxed by a learned potential and then loosely by DFT, which in a few left the potential's cell as it was.", "In our tests the cohesive energies of 22 transition metals missed by 0.4 eV per atom on average, and a compound carries its elements' errors in proportion.", "The states at the Fermi level are averaged over about 0.1 eV.", "A label such as Ni1 counts that element's sites, in the structure's order.", "The formation energy is relative to ferromagnetic fcc Ni and black As (not its usual form)."], "structure": {"cell": {"a": 3.612, "c": 7.601}, "sites": [["Ni", "1a", 0, 0, 0], ["Ni", "2g", 0, 0, 0.3339], ["As", "1d", "1/3", "2/3", 0.5], ["As", "2i", "2/3", "1/3", 0.1733]], "relaxed_in": "r²SCAN", "before_relaxation": {"source": "a calculated one from the Alexandria database", "space_group": "P-6m2", "cell": {"a": 3.652, "c": 7.661}, "sites": [["Ni", "1a", 0, 0, 0], ["Ni", "2g", 0, 0, 0.3339], ["As", "1d", "1/3", "2/3", 0.5], ["As", "2i", "2/3", "1/3", 0.1759]]}}, "values": {"formation_energy_eV_per_atom": -0.219, "energy_above_hull_meV_per_atom": 81, "cohesive_energy_eV_per_atom": 3.98, "band_gap_eV": 0.0, "states_at_fermi_level_per_eV_per_atom": 0.56, "unenhanced_sommerfeld_coefficient_mJ_per_K2_per_mol_of_atoms": 1.33, "density_g_per_cm3": 7.75, "volume_Å3_per_atom": 14.31, "magnetic_order": "none", "dimensions_of_bonding": 3, "is_polar": false, "nearest_neighbours_Å": {"Ni–As": 2.42}, "neighbours": {"Ni1": "6 As at 2.47 Å and 2 Ni at 2.54 Å [distorted NiAs₆ trigonal prism]", "Ni2": "6 As (3 at 2.42 and 3 at 2.44 Å) and 2 Ni at 2.53 and 2.54 Å [NiAs₆ octahedron, angles 84 to 97°]", "As1": "6 Ni at 2.44 Å", "As2": "6 Ni (3 at 2.42 and 3 at 2.47 Å) and 1 As at 2.63 Å"}, "lowest_mixture_of_other_formulas": [{"formula": "Ni11As8", "space_group": "P4_12_12", "share_of_atoms": 0.679, "formation_energy_eV_per_atom": -0.309, "structure_is_from": "the Materials Project"}, {"formula": "NiAs2", "space_group": "Pnnm", "share_of_atoms": 0.321, "formation_energy_eV_per_atom": -0.28, "structure_is_from": "the Materials Project"}], "energy_above_that_mixture_meV_per_atom": 81}, "measured": ["Measured on NiAs (niccolite, P63/mmc): band gap 0 eV (metallic, no gap).", "Measured on NiAs (nickeline, P63/mmc): density 7.8 g/cm³ (printed as specific gravity).", "Measured on NiAs (NiAs type, P63/mmc): density 7.77 g/cm³ (X-ray density).", "Measured on NiAs (niccolite, P63/mmc): density 7.8 g/cm³ (specific gravity).", "Measured on NiAs (hexagonal, P63/mmc): formation enthalpy -72 kJ/mol (298 K).", "Measured on NiAs (P63/mmc): formation enthalpy -73.3 kJ/mol (298.15 K).", "Measured on NiAs (P63/mmc): volume 14.07 Å³/atom (diffraction)."], "notes_on_the_results": {"notes": ["Through its 6 As, each Ni shares faces with 2 Ni, edges with 6 Ni, and corners with 12 Ni (Ni–As–Ni 129°).", "Another structure of this formula, one from the Materials Project in space group P6_3/mmc, lies 74 meV per atom below the crystal. That structure has a formation energy of −0.293 eV per atom and 14.1 Å³ per atom, and is listed with 12 atoms in its primitive cell. On its own mesh of k-points, that structure's gap is zero in r²SCAN.", "No lower state came from starting with parallel or opposed spins."]}, "run_times": {"relaxation_and_ground_state": ["The learned potential PET-OMat, first guess at the structure, which DFT may not use (6 atoms): 13 s on 4 vCPUs (AMD EPYC).", "r²SCAN single point, 10 runs: from 5 s (6 atoms, 600 k-points, light settings) to 21 s (6 atoms, 500 k-points, spin-polarised, light settings) on 4 vCPUs, summing to 99 s.", "r²SCAN single point, 3 runs (12 atoms, spin-polarised, light settings): from 12 s (250 k-points) to 22 s (300 k-points) on 16 vCPUs (Intel Xeon), summing to 47 s.", "r²SCAN relaxation (6 atoms, 500 k-points, 5 steps): 16 s on 4 vCPUs (Intel Xeon).", "r²SCAN single point with band energies (6 atoms, 605 k-points, bands at 199 k-points): 11 s on 4 vCPUs (AMD EPYC).", "Together these used 22 vCPU-minutes."]}}